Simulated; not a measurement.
{"formula": "TaRh2Cu", "space_group": "P4/mmm", "property": "optical response and colour of a metal", "method": {"name": "r²SCAN", "program": "dft", "known_error": "In our tests on 21 metals, its reflectance near 633 nm missed the measured one by 4 percentage points in the median, but by 19 to 28 in copper, TiN and AuAl₂, and in an earlier test by 38 in VN."}, "notes": ["The spectrum is that of independent particles, without local fields or spin–orbit coupling. The free electrons' damping isn't calculated, but taken as 0.1 eV. The transitions between bands are smeared by 0.1 eV, and their lifetimes, which would smooth peaks and dips, are left out.", "A reflectance is a flat surface's at normal incidence, and the colour is that of its mirror reflection in daylight. They and ε are means over polarisations. The film is free-standing and has that mean ε, and the sunlight is AM1.5G. The sphere is far smaller than the wavelength, and a value for a range is a mean over photon energy.", "r²SCAN puts the filled d bands of Cu too high, so any transitions from them begin too low, in a true metal by some tenths of an eV.", "The lowest plasmon is taken as the first energy at which ε₁ rises through zero with an ε₂ under 2, or under 5 if that zero is sharp. The strongest peak of energy loss can lie far higher. Over 8 eV ε₁ often grazes zero, so the plasmon can be many eV wide, and another zero could have counted. Its energy hasn't been tested against measurement."], "structure": {"cell": {"a": 3.987, "c": 3.523}, "sites": [["Ta", "1a", 0, 0, 0], ["Rh", "2e", 0, 0.5, 0.5], ["Cu", "1c", 0.5, 0.5, 0]], "relaxed_in": "r²SCAN", "starting_structure": "a calculated one from the Open Quantum Materials Database"}, "values": {"unscreened_plasma_energy_of_free_electrons_eV": 3.4, "least_unscreened_plasma_energy_over_polarisations_eV": 3.15, "polarisation_of_plasmon_and_onset": "across c", "lowest_plasmon_eV": 14.2, "interband_onset_eV": null, "reflectance_percent": {"450 nm": 63, "550 nm": 59, "633 nm": 58, "650 nm": 59}, "permittivity_at_633_nm": {"ε1": 20, "ε2": 36}, "interband_ε2": {"0.5 eV": 13, "0.75 eV": 15, "1 eV": 20, "1.25 eV": 22, "1.5 eV": 30, "2 eV": 35, "3 eV": 34, "5 eV": 10}, "colour_CIELAB": {"L*": 81, "a*": 0, "b*": -3, "C*": 3}, "sunlight_absorbed_by_an_opaque_piece_percent": 42, "daylight_through_a_10_nm_film_percent": 10, "width_of_hyperbolic_range_eV": 0.0, "absorption_of_a_small_sphere_in_water_um2_per_um3": {"400 to 700 nm": 6.1, "700 to 1350 nm": 2.1}, "mean_interband_ε2_from_800_to_2500_nm": 20}, "ground_state": {"method": "r²SCAN", "program": "dft", "energy_above_hull_meV_per_atom": 0, "magnetic_order": "none"}, "notes_on_the_results": {"notes": ["The free electrons' plasma energy is 3.40 eV (3.5 across c and 3.1 along c). The plasmon is given for light polarised across c, where the crystal conducts best. That polarisation's ε₁ first rises through zero at 0.55 eV, but with an ε₂ of 22 that is too damped to count as a plasmon. The lowest zero that is sharp, or has little loss, is the plasmon at 14.20 eV.", "Up to 8 eV, the mean ε₂ of the transitions between bands has a local peak of 42 at 2.6 eV. For light polarised across c, the ε₂ of the transitions between bands is already over 1 at 0.3 eV, the lowest energy that is looked at, so no onset is given. A clear window, in which it stays under 1 just above the plasmon, is looked for only where the plasmon lies under 5 eV.", "The absorption of a small sphere of it in water has no strong, clear peak between 0.5 and 5 eV, but rises to 48 μm² per μm³ by 5 eV. The sphere's plasmon needs ε₁ near −3.5 and a small ε₂.", "From 2.67 eV to 2.92 eV, ε₁ is negative for one polarisation and positive for another, and that is the widest of several such stretches. But to count as hyperbolic it has to be larger in size than ε₂ in both, and no such range is 0.05 eV wide. Within that stretch it comes nearest at 2.79 eV, where ε is 5.0 + 34i across c and −7.5 + 49i along c."]}, "run_times": {"this_property": ["r²SCAN single point with independent-particle optics (4 atoms, 1,024 k-points, 34 empty bands): 1.9 min on 4 vCPUs (AMD EPYC)."]}}